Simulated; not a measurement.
{"formula": "Nb2AlC", "space_group": "P6_3/mmc", "property": "the optical frequencies, with the atoms that move in each", "method": {"name": "lattice dynamics at Γ, starting from the crystal as relaxed in AM05", "program": "VASP 6.6.1", "run_in": "AM05", "as_run": ["VASP calculated the vibrations at Γ from displacements in AM05, for the relaxed crystal."], "in_general": "The harmonic frequencies at the zone centre of the primitive cell are calculated in the ground state's own method and magnetic order, for a metal or an insulator. They leave out the longitudinal shift, anharmonicity and the rest of the zone, so they can't show that a crystal is stable. Against 15 or more crystals' measurements, r²SCAN's and HSE06's highest frequency was typically 2 or 3% off, more if soft. Our DFT code gives the force constants, or VASP the forces on displaced atoms, from which our own scripts take them. The scripts impose the crystal's symmetry and the acoustic sum rule, and find the modes."}, "notes": ["VASP calculated the vibrations at Γ from displacements in AM05, for the relaxed crystal."], "structure": {"cell": {"a": 3.083, "c": 13.869}, "sites": [["Nb", "4f", "1/3", "2/3", 0.5889], ["Al", "2c", "1/3", "2/3", 0.25], ["C", "2a", 0, 0, 0]], "relaxed_in": "AM05", "starting_structure": "a calculated one from the Materials Project"}, "values": {"lowest_optical_vibration_at_Γ_in_cm⁻¹": 85, "highest_vibration_at_Γ_without_the_longitudinal_shift_in_cm⁻¹": 659}, "notes_on_the_results": {"notes": ["Optical vibrations at Γ in cm⁻¹, each with the element that has the largest share of its kinetic energy: 85 (×2, 94% Nb), 125 (94% Nb), 150 (×2, 56% Al), 186 (×2, 88% Al), 186 (×2, 100% Nb), 202 (×2, 56% Nb), 222 (76% Nb), 256 (100% Nb), 347 (76% Al), 352 (88% Al), 642 (94% C), 644 (94% C), 658 (×2, 94% C), 659 (×2, 94% C).", "Each element's frequency in cm⁻¹, if one of its atoms moved in every primitive cell, all in step, with the other atoms held, as a root mean square over sites and directions: Nb 196, Al 236 and C 635. That leaves out the forces between an atom and its own copies, the nearest 3.1 Å away, so an atom that moved alone could be far faster. The root mean square of all the frequencies at Γ, with the three acoustic ones as zero, is 366 cm⁻¹."]}, "run_times": {"this_calculation": ["VASP, AM05 forces in one displaced cell for Γ phonons, 5 runs (8 atoms, 1,024 k-points): 87 s to 5.7 min each on 16 vCPUs, summing to 20 min."]}}